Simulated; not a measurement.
{"property": "hyperfine couplings of a paramagnetic defect, as ESR and ENDOR would see them", "host": "wurtzite AlN", "formula": "AlN", "defect": "an interstitial N", "symbol": "N_i", "charge": 2, "spin_S": "1/2", "method": "Every coupling is calculated by DFT, and not measured, in the plane-wave PAW program VASP 6.6.1 (a patched build), with the tensors as in Szász, Hornos, Marsman and Gali (Phys. Rev. B 88, 075202). Each is under its method's name: the screened hybrid HSE06; DD-PBE0, an unscreened hybrid with a share of 1/ε∞ = 0.236 of exact exchange (with ε∞ from r²SCAN in our DFT code); the meta-GGA r²SCAN; or the GGA PBEsol. With less exact exchange a trapped carrier tends to spread further. The cell has 160 sites, on r²SCAN's lattice from our DFT code, with the Γ point alone, a cutoff of 400 eV and the PAW files Al_GW and N. The starting structure and the spin came from an earlier search over sites, shapes and spins, in r²SCAN and HSE06 in our DFT code. HSE06 relaxed it at that spin, aiming at forces under 0.05 eV/Å. Each method was then made self-consistent at that one structure and spin, from HSE06's orbitals. To show the one k-point's error, which is probably smaller in the hybrids, PBEsol was also run on a 2×2×2 Monkhorst–Pack mesh. The contact term includes VASP's perturbative term for the core's polarisation at N, which VASP finds with a GGA's potential in every method. It leaves out the frozen core's polarisation at Al. The calculation is scalar-relativistic, with no spin–orbit coupling, and so has no g shift and no orbital term. It has no vibrations either. Nuclear spins, moments and abundances are from EasySpin's table, after Stone (IAEA INDC(NDS)-0658 and 0650).", "lab_check": "For nuclei other than transition-metal guests' own, the method passed its check against 73 measured couplings of 45 centres: HSE06's median error in a coupling's size was 7%, with 65 within 30%. DD-PBE0's was 7%, r²SCAN's 10% and PBEsol's 19%. HSE06's median error in 16 measured quadrupole couplings' sizes was 8%, and 58 of 71 centres had the point group of their source's model. Signs weren't checked, and many of the measured values were read from abstracts or from others' tables. Another 8 measured centres have no finished calculation.", "known_error": "In tests in HSE06 on a few centres, the largest coupling of the atom with the most spin changed by up to 7% in a cell twice as large (5 centres, in SiC, AlN, Si₃N₄ and HfO₂), by up to 3% with a higher cutoff and finer grids (9 centres), and by under 1% when relaxed further (10). In the first two of those tests, weaker couplings changed by up to 11% and 6%. All of those were at the Γ point. For five more centres in smaller cells of InGaZnO₄, In₂O₃ and ZnO, three of them at a mean-value point, the higher cutoff and finer grids changed none by over 4%. In narrower gaps the spin reaches further, and the errors are larger: for Se⁺ in Si, in PBEsol, 512 sites on a mesh changed the nearest Si's coupling by about 20%, and a weaker one by over a factor of two. Each PAW file was tested on a few small radicals or free ions, against all-electron X2C in PySCF in the same functional, with the coupling's operator by our own code. Each isotope below has VASP's error in a for the worst test with s-like spin, and for the worst with pure p or d spin, whose a comes from polarisation alone, where there was such a test. Those errors are percentages of the all-electron HSE06 value, and a positive one lies on the side away from zero. With p or d spin, much of r²SCAN's and PBEsol's difference from HSE06 in a is this error in the core's treatment, so b and the atoms' spins compare the functionals more fairly. The field gradients weren't tested in that way. Quadrupole couplings of B, Zn, Ga, Ge and In may be somewhat off. Searching 61 defects again, with three times the random moves, found a lower state at 7 of their 183 stable charges (4%).", "definitions": "Couplings are for H = S·A·I, with the state's whole spin S, and include the sign of the isotope's magnetic moment. The isotropic part a is the contact term. The axial part b is half of the dipolar principal value of largest size, so an axial tensor has a + 2b along its axis and a − b across it. At g = 2, 28.0 MHz splits a line by 1 mT. Vzz is the electric field gradient's principal value of largest size, and η is |Vxx − Vyy|/|Vzz|. In the methods other than HSE06, b and Vzz are from the principal values whose axes lie nearest to HSE06's. An atom's spin is the net spin, in electrons, of all the space that is nearer to it than to any other atom, so a vacancy's is shared among its neighbours. The parts by angular momentum are those within its PAW sphere, which misses much of a diffuse orbital and can take in some of a neighbour's. Places are in Å from the defect's middle. They and the axes are in the Cartesian frame of the primitive cell below. A small v is a vacancy.", "notes": ["The quadrupole coupling of Al may be somewhat too small, through its PAW file."], "structure_in_HSE06": {"in_words": "One N lies 0.63 Å from a 4-fold site of N, with 1 N at 1.19 Å and 1 Al at 1.93 Å. Of the host's other atoms, these have drawn together: N–Al from 3.08 to 2.22 Å. Of the host's other atoms, these have drawn apart: Al–N from 1.90 to 2.85 Å and N–Al from 1.89 to 2.79 Å.", "atoms_as_element_x_y_z_spin": ["N -0.09 0.54 -0.23 0.57", "N 0.09 -0.54 0.23 0.26", "Al 0.08 2.21 0.71 0.01", "Al 0.06 0.00 -2.57 0.00", "Al -1.74 -1.13 0.72 0.02", "N 0.07 1.84 -2.52 0.00"]}, "spin_on_all_atoms_by_element": {"HSE06": {"Al": 0.07, "N": 0.93}, "DD-PBE0": {"Al": 0.08, "N": 0.92}, "r²SCAN": {"Al": 0.08, "N": 0.92}, "PBEsol": {"Al": 0.09, "N": 0.91}, "PBEsol on the mesh": {"Al": 0.09, "N": 0.91}}, "isotopes": {"¹⁴N": {"I": "1", "γ/2π_MHz/T": 3.078, "Q_barn": 0.02044, "natural_abundance_percent": 99.632, "tests_on_radicals": {"with s-like spin": {"all_electron_a_in_HSE06_MHz": 127, "VASP's_error_percent": {"HSE06": 2, "r²SCAN": 13, "PBEsol": 5}}, "with pure p spin": {"all_electron_a_in_HSE06_MHz": 26.2, "VASP's_error_percent": {"HSE06": 6, "r²SCAN": 67, "PBEsol": 22}}, "VASP's_error_in_b_in_HSE06_percent": 3}}, "²⁷Al": {"I": "5/2", "γ/2π_MHz/T": 11.103, "Q_barn": 0.1466, "natural_abundance_percent": 100.0, "tests_on_radicals": {"with s-like spin": {"all_electron_a_in_HSE06_MHz": 640, "VASP's_error_percent": {"HSE06": -1, "r²SCAN": -5, "PBEsol": 0}}, "with pure p spin": {"all_electron_a_in_HSE06_MHz": -118, "VASP's_error_percent": {"HSE06": 4, "r²SCAN": 11, "PBEsol": -4}}, "VASP's_error_in_b_in_HSE06_percent": 0}}}, "about_the_shells": "No symmetry was imposed on the runs. The approximate point group has those of the crystal's operations that keep the nearby atoms within 0.07 Å (0.2 Å in a flexible network, if its bonds match), and the main spins and their couplings within 15%, in HSE06 or on a mesh if one was run. Spins and tensors are averaged over it, since the supercell and its k-point often have less symmetry than the defect. Where they split like nuclei by more than that, the group found is too low. A shell is the nuclei of one element that lie about as far from the defect's middle and whose principal values match within about 5% of the largest, by symmetry or by chance. Its values are their mean, and its place, neighbours and axis are those of one of them. Only the defect's own atoms, those with the most spin and the most strongly coupled are given, and none that lies nearly as close to the defect's image in the next cell. The values are for one frozen structure, whose spin can be gathered on fewer atoms than ESR finds. A real centre that hops or tunnels between like distortions shows their average, and one on another of the host's sites may differ.", "approximate_point_group": "C1", "shells": [{"nucleus": "¹⁴N", "count": 1, "role": "the defect's own and the one with the most spin in HSE06", "place_Å": "-0.09 0.54 -0.23", "neighbours": "1 N at 1.19 Å and 1 Al at 1.93 Å", "spin_on_each_atom": {"HSE06": 0.573, "DD-PBE0": 0.571, "r²SCAN": 0.563, "PBEsol": 0.52, "PBEsol on the mesh": 0.521}, "spin_in_its_sphere_in_HSE06": {"s": 0.014, "p": 0.392}, "isotropic_a_MHz": {"HSE06": 20.7, "DD-PBE0": 20.0, "r²SCAN": 32.9, "PBEsol": 12.0, "PBEsol on the mesh": 12.1}, "core's_part_of_a_in_HSE06_MHz": -32.8, "axial_b_MHz": {"HSE06": 32.4, "DD-PBE0": 32.3, "r²SCAN": 32.2, "PBEsol": 28.3, "PBEsol on the mesh": 28.4}, "principal_values_in_HSE06_MHz": [85.5, -13.1, -10.3], "axis_of_b_in_HSE06": "0.97 0.19 0.15", "quadrupole_coupling_eQVzz/h_MHz": {"HSE06": 4.43, "DD-PBE0": 4.42, "r²SCAN": 4.11, "PBEsol": 3.98, "PBEsol on the mesh": 3.98}, "η_in_HSE06": 0.03}, {"nucleus": "¹⁴N", "count": 1, "role": "the defect's own", "place_Å": "0.09 -0.54 0.23", "from_the_nearest_atom_with_the_most_spin_Å": 1.19, "neighbours": "1 N at 1.19 Å and 2 Al at 1.95 to 1.99 Å", "spin_on_each_atom": {"HSE06": 0.264, "DD-PBE0": 0.265, "r²SCAN": 0.267, "PBEsol": 0.273, "PBEsol on the mesh": 0.272}, "spin_in_its_sphere_in_HSE06": {"s": 0.003, "p": 0.172}, "isotropic_a_MHz": {"HSE06": 0.87, "DD-PBE0": 0.5, "r²SCAN": 7.64, "PBEsol": -0.95, "PBEsol on the mesh": -0.97}, "core's_part_of_a_in_HSE06_MHz": -15.1, "axial_b_MHz": {"HSE06": 17.4, "DD-PBE0": 17.4, "r²SCAN": 17.1, "PBEsol": 16.0, "PBEsol on the mesh": 16.0}, "principal_values_in_HSE06_MHz": [35.6, -18.3, -14.7], "axis_of_b_in_HSE06": "0.91 0.27 0.30", "quadrupole_coupling_eQVzz/h_MHz": {"HSE06": 5.23, "DD-PBE0": 5.21, "r²SCAN": 4.8, "PBEsol": 4.26, "PBEsol on the mesh": 4.28}, "η_in_HSE06": 0.23}, {"nucleus": "²⁷Al", "count": 1, "place_Å": "1.88 -1.11 0.75", "from_the_nearest_atom_with_the_most_spin_Å": 2.75, "neighbours": "4 N at 1.83 to 1.95 Å", "spin_on_each_atom": {"HSE06": 0.032, "DD-PBE0": 0.033, "r²SCAN": 0.033, "PBEsol": 0.035, "PBEsol on the mesh": 0.035}, "spin_in_its_sphere_in_HSE06": {"s": 0.006, "p": 0.018, "d": 0.008}, "isotropic_a_MHz": {"HSE06": 48.3, "DD-PBE0": 48.9, "r²SCAN": 55.5, "PBEsol": 57.4, "PBEsol on the mesh": 55.8}, "axial_b_MHz": {"HSE06": 8.48, "DD-PBE0": 8.5, "r²SCAN": 8.44, "PBEsol": 8.71, "PBEsol on the mesh": 8.64}, "principal_values_in_HSE06_MHz": [65.3, 40.0, 39.7], "axis_of_b_in_HSE06": "0.84 -0.42 0.34", "quadrupole_coupling_eQVzz/h_MHz": {"HSE06": 18.6, "DD-PBE0": 18.6, "r²SCAN": 17.4, "PBEsol": 17.1, "PBEsol on the mesh": 17.0}, "η_in_HSE06": 0.14}, {"nucleus": "²⁷Al", "count": 1, "place_Å": "-1.74 -1.13 0.72", "from_the_nearest_atom_with_the_most_spin_Å": 2.54, "neighbours": "4 N at 1.82 to 1.99 Å", "spin_on_each_atom": {"HSE06": 0.021, "DD-PBE0": 0.021, "r²SCAN": 0.022, "PBEsol": 0.024, "PBEsol on the mesh": 0.025}, "spin_in_its_sphere_in_HSE06": {"s": 0.004, "p": 0.01, "d": 0.006}, "isotropic_a_MHz": {"HSE06": 32.0, "DD-PBE0": 32.4, "r²SCAN": 38.0, "PBEsol": 37.7, "PBEsol on the mesh": 38.6}, "axial_b_MHz": {"HSE06": 5.75, "DD-PBE0": 5.78, "r²SCAN": 5.73, "PBEsol": 6.0, "PBEsol on the mesh": 6.09}, "principal_values_in_HSE06_MHz": [43.5, 26.5, 26.0], "axis_of_b_in_HSE06": "0.85 0.42 -0.32", "quadrupole_coupling_eQVzz/h_MHz": {"HSE06": 21.1, "DD-PBE0": 21.1, "r²SCAN": 19.9, "PBEsol": 19.8, "PBEsol on the mesh": 19.7}, "η_in_HSE06": 0.22}, {"nucleus": "²⁷Al", "count": 1, "place_Å": "0.08 2.21 0.71", "from_the_nearest_atom_with_the_most_spin_Å": 1.93, "neighbours": "4 N at 1.82 to 1.93 Å", "spin_on_each_atom": {"HSE06": 0.009, "DD-PBE0": 0.009, "r²SCAN": 0.009, "PBEsol": 0.013, "PBEsol on the mesh": 0.013}, "spin_in_its_sphere_in_HSE06": {"s": 0.001, "p": 0.002, "d": 0.003}, "isotropic_a_MHz": {"HSE06": 5.87, "DD-PBE0": 6.08, "r²SCAN": 6.78, "PBEsol": 12.3, "PBEsol on the mesh": 11.8}, "axial_b_MHz": {"HSE06": 3.12, "DD-PBE0": 3.13, "r²SCAN": 2.98, "PBEsol": 3.36, "PBEsol on the mesh": 3.33}, "principal_values_in_HSE06_MHz": [12.1, 3.01, 2.49], "axis_of_b_in_HSE06": "0.07 0.90 0.44", "quadrupole_coupling_eQVzz/h_MHz": {"HSE06": 21.2, "DD-PBE0": 21.2, "r²SCAN": 19.8, "PBEsol": 19.3, "PBEsol on the mesh": 19.3}, "η_in_HSE06": 0.28}, {"nucleus": "¹⁴N", "count": 1, "place_Å": "1.67 2.76 0.02", "from_the_nearest_atom_with_the_most_spin_Å": 2.84, "neighbours": "4 Al at 1.82 to 1.91 Å", "spin_on_each_atom": {"HSE06": 0.03, "DD-PBE0": 0.03, "r²SCAN": 0.033, "PBEsol": 0.036, "PBEsol on the mesh": 0.036}, "spin_in_its_sphere_in_HSE06": {"s": 0.002, "p": 0.021}, "isotropic_a_MHz": {"HSE06": 5.34, "DD-PBE0": 5.33, "r²SCAN": 6.46, "PBEsol": 5.6, "PBEsol on the mesh": 5.42}, "core's_part_of_a_in_HSE06_MHz": -1.52, "axial_b_MHz": {"HSE06": 1.7, "DD-PBE0": 1.71, "r²SCAN": 1.91, "PBEsol": 1.94, "PBEsol on the mesh": 1.92}, "principal_values_in_HSE06_MHz": [8.75, 3.64, 3.63], "axis_of_b_in_HSE06": "0.53 0.84 0.09", "quadrupole_coupling_eQVzz/h_MHz": {"HSE06": 0.35, "DD-PBE0": 0.35, "r²SCAN": 0.35, "PBEsol": 0.32, "PBEsol on the mesh": 0.33}, "η_in_HSE06": 0.94}, {"nucleus": "¹⁴N", "count": 1, "place_Å": "-1.52 -2.80 0.02", "from_the_nearest_atom_with_the_most_spin_Å": 3.64, "neighbours": "4 Al at 1.82 to 1.91 Å", "spin_on_each_atom": {"HSE06": 0.026, "DD-PBE0": 0.026, "r²SCAN": 0.03, "PBEsol": 0.034, "PBEsol on the mesh": 0.034}, "spin_in_its_sphere_in_HSE06": {"s": 0.002, "p": 0.019}, "isotropic_a_MHz": {"HSE06": 5.06, "DD-PBE0": 5.05, "r²SCAN": 6.05, "PBEsol": 5.31, "PBEsol on the mesh": 5.24}, "core's_part_of_a_in_HSE06_MHz": -1.36, "axial_b_MHz": {"HSE06": 1.53, "DD-PBE0": 1.53, "r²SCAN": 1.7, "PBEsol": 1.83, "PBEsol on the mesh": 1.8}, "principal_values_in_HSE06_MHz": [8.11, 3.55, 3.52], "axis_of_b_in_HSE06": "0.52 0.85 0.01", "quadrupole_coupling_eQVzz/h_MHz": {"HSE06": -0.45, "DD-PBE0": -0.45, "r²SCAN": -0.45, "PBEsol": -0.4, "PBEsol on the mesh": -0.41}, "η_in_HSE06": 0.53}, {"nucleus": "²⁷Al", "count": 1, "place_Å": "1.66 4.55 0.62", "from_the_nearest_atom_with_the_most_spin_Å": 4.46, "neighbours": "4 N at 1.86 to 1.90 Å", "spin_on_each_atom": {"HSE06": 0.003, "DD-PBE0": 0.003, "r²SCAN": 0.004, "PBEsol": 0.004, "PBEsol on the mesh": 0.004}, "spin_in_its_sphere_in_HSE06": {"s": 0.001, "p": 0.002, "d": 0.001}, "isotropic_a_MHz": {"HSE06": 5.28, "DD-PBE0": 5.43, "r²SCAN": 6.56, "PBEsol": 7.42, "PBEsol on the mesh": 7.22}, "axial_b_MHz": {"HSE06": 0.87, "DD-PBE0": 0.88, "r²SCAN": 0.99, "PBEsol": 1.09, "PBEsol on the mesh": 1.09}, "principal_values_in_HSE06_MHz": [7.02, 4.44, 4.38], "axis_of_b_in_HSE06": "-0.04 0.93 0.36", "quadrupole_coupling_eQVzz/h_MHz": {"HSE06": -4.17, "DD-PBE0": -4.17, "r²SCAN": -4.06, "PBEsol": -4.05, "PBEsol on the mesh": -3.94}, "η_in_HSE06": 0.38}], "agreement_between_methods": {"about": "Each is against HSE06. The overlap is 1 − Σ|s − s′|/Σ(|s| + |s′|) over all atoms, and is 1 where their spins are the same. The counts and the mean are over the shells above that have a principal value of 5 MHz or more in HSE06, and the mean is of the changes' sizes, in the principal value whose axis lies nearest to that of HSE06's largest. DD-PBE0 has nearly HSE06's share of exact exchange in this host, so their agreement is little test.", "DD-PBE0": {"overlap_of_the_atoms'_spins": 1.0, "shells_with_the_same_sign_of_a": "8 of 8", "same_strongest_shell": true, "mean_change_in_the_largest_principal_value_percent": 1}, "r²SCAN": {"overlap_of_the_atoms'_spins": 0.98, "shells_with_the_same_sign_of_a": "8 of 8", "same_strongest_shell": true, "mean_change_in_the_largest_principal_value_percent": 15}, "PBEsol": {"overlap_of_the_atoms'_spins": 0.95, "shells_with_the_same_sign_of_a": "7 of 8", "same_strongest_shell": false, "mean_change_in_the_largest_principal_value_percent": 22}}, "host_crystal": {"space_group": "P6_3mc", "primitive_cell_Å": ["3.1071 0.0000 0.0000", "-1.5536 2.6908 0.0000", "0.0000 0.0000 4.9789"], "supercell_matrix": [[-4, 0, 0], [1, -2, 2], [2, 5, 0]], "nearest_image_Å": 12.4}, "run_times": ["a rough start in PBEsol or PBEsol+U, an HSE06 relaxation, and the couplings in HSE06 and then in the three other methods, and in PBEsol on a mesh, in VASP (161 atoms): 5,264 s on 16 vCPUs (AMD EPYC)."]}